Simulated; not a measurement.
{"formula": "CoIn2GeO6", "space_group": "R3", "property": "lattice thermal conductivity", "of": {"temperature_K": 600}, "method": {"name": "the phonons' Boltzmann equation with three-phonon, four-phonon and isotope scattering but none by spins, and wave-like tunnelling between branches, on forces from r²SCAN+U", "program": "The DFT code, phono3py 4.13 and FourPhonon 1.3, with our own scripts for the force constants", "known_error": "In our test of r²SCAN near 300 K on 44 crystals that are bonded in three dimensions, it lay typically 13% above single crystals' measured values and 50% above polycrystals', and one in ten was off by a factor of 2. None of those was a metal or a magnet, or held hydrogen."}, "notes": ["The crystal is taken as perfectly ordered, and any mixing of its elements on one kind of site, as in a solid solution, would usually lower the conductivity, and greatly if their masses differ widely.", "The conductivity is a mean over directions, for the perfect lattice as it is at 0 K, whether or not that survives to this temperature.", "The force constants were fitted to the forces in 70 randomly displaced supercells, with Born charges found by perturbation theory with PBEsol+U, on the crystal as relaxed in that, with a U of 3.32 eV on Co.", "The strongest bonds set the cubic forces' share, which says little of a loosely held atom.", "The carriers' medians are weighted by the heat that each mode carries, and that of the free path needn't be the product of the other two. These medians follow whichever modes still carry the heat, so more scattering can raise them.", "Branches are counted from the lowest at each wavevector.", "The phonons' mesh has 1,089 wavevectors, and a listed mode's share of the heat is that of all its equivalent wavevectors together. The modes nearest Γ also stand for the longer waves that the mesh misses, so their shares, and those of the lowest frequencies, depend on the mesh.", "Tunnelling between branches is in the conductivity, and is left out of the shares of the heat and of the medians.", "An element's sites are numbered in the order in which the structure lists them.", "The heat capacity and the diffusivity too are the vibrations' alone.", "Wavevectors q are in the reciprocal axes of the conventional cell.", "The remaining notes are on the crystal's structure and ground state.", "In our tests on oxides, the gap in r²SCAN with a U missed measured ones by 0.5 eV on average, and was about as often too wide as too narrow.", "r²SCAN+U can choose the wrong magnetic order, or give one to a crystal that really has none."], "values": {"conductivity_W_per_m_K": 4.5, "conductivity_by_axis_W_per_m_K": {"a": 4.6, "b": 4.6, "c": 4.4}, "isotopically_pure_conductivity_W_per_m_K": 4.5, "conductivity_in_100_nm_grains_W_per_m_K": 3.2, "conductivity_by_axis_within_one_100_nm_grain_W_per_m_K": {"a": 3.3, "b": 3.3, "c": 3.0}, "frequency_below_which_heat_is_carried_in_100_nm_grains_cm-1": {"50%": 76, "90%": 199}, "percent_of_heat_by_the_lowest_three_branches_in_100_nm_grains": 79, "lattice_thermal_diffusivity_mm2_per_s": 1.3, "isochoric_heat_capacity_MJ_per_m3_K": 3.46, "heat_carriers": {"median_free_path_nm": 31, "median_speed_km_per_s": 3.1, "median_lifetime_ps": 7.9, "percent_of_heat_capacity_that_carries_half_the_heat": 0.48}, "frequency_below_which_heat_is_carried_cm-1": {"50%": 61, "90%": 155}, "percent_of_heat_by_frequency_cm-1": {"0 to 25": 9, "25 to 50": 32, "50 to 75": 20, "75 to 100": 20, "100 to 125": 5, "125 to 150": 3, "150 to 175": 2, "175 to 200": 2, "200 to 225": 1, "225 to 250": 1, "over 250": 5}, "percent_of_heat_by_branch": {"1": 21, "2": 36, "3": 28, "4": 2, "5": 2, "6": 3, "7 to 30": 9}, "modes_that_carry_the_most_heat": [{"branch": 3, "at": "q = (1/11, 0, 0)", "equivalent_wavevectors": 6, "frequency_cm-1": 45, "speed_km_per_s": 6.7, "lifetime_ps": 22, "percent_of_heat": 8.0}, {"branch": 2, "at": "q = (1/11, 0, 0)", "equivalent_wavevectors": 6, "frequency_cm-1": 23, "speed_km_per_s": 3.5, "lifetime_ps": 50, "percent_of_heat": 5.0}, {"branch": 3, "at": "q = (0, 0, 1/3)", "equivalent_wavevectors": 2, "frequency_cm-1": 48, "speed_km_per_s": 5.8, "lifetime_ps": 35, "percent_of_heat": 4.5}, {"branch": 2, "at": "q = (1/11, 0, 1/3)", "equivalent_wavevectors": 6, "frequency_cm-1": 36, "speed_km_per_s": 3.4, "lifetime_ps": 41, "percent_of_heat": 4.0}, {"branch": 1, "at": "q = (0, 1/11, 1/3)", "equivalent_wavevectors": 6, "frequency_cm-1": 36, "speed_km_per_s": 3.4, "lifetime_ps": 32, "percent_of_heat": 3.2}, {"branch": 3, "at": "q = (1/11, 0, 1/3)", "equivalent_wavevectors": 6, "frequency_cm-1": 64, "speed_km_per_s": 6.0, "lifetime_ps": 9.1, "percent_of_heat": 2.7}, {"branch": 1, "at": "q = (1/11, 0, 0)", "equivalent_wavevectors": 6, "frequency_cm-1": 20, "speed_km_per_s": 3.1, "lifetime_ps": 32, "percent_of_heat": 2.5}, {"branch": 2, "at": "q = (0, 1/11, 1/3)", "equivalent_wavevectors": 6, "frequency_cm-1": 36, "speed_km_per_s": 3.5, "lifetime_ps": 22, "percent_of_heat": 2.2}], "heat_capacity_weighted_anharmonic_linewidth_percent_of_frequency": 4.0, "cubic_forces_at_classical_thermal_displacements_percent_of_harmonic": 20, "four_phonon_percent_of_heat_carrying_phonons_scattering": 8, "tunnelling_percent_of_conductivity": 11}, "structure": {"cell": {"a": 5.272, "c": 13.888}, "sites": [["Co", "3a", 0, 0, 0], ["In", "3a", 0, 0, 0.2189], ["In", "3a", 0, 0, 0.7239], ["Ge", "3a", 0, 0, 0.5113], ["O", "9b", 0.0212, 0.7274, 0.6026], ["O", "9b", 0.0478, 0.3387, 0.1101]], "relaxed_in": "r²SCAN+U (U = 2.3 eV on Co)", "starting_structure": "a calculated one from the Alexandria database"}, "ground_state": {"method": "r²SCAN+U", "program": "dft", "energy_above_hull_meV_per_atom": 40, "magnetic_order": "antiferromagnetic"}, "notes_on_the_results": {"notes": ["The forces are those of the antiferromagnetic state that was calculated, at 0 K. Its spins or orbitals then have less symmetry than the crystal, so the fit averages the force constants over their domains, and misses the harmonic forces by 0.5%. Heat that the spins carry is left out, and so is their scattering of phonons. That scattering would lower the lattice's part, above all where the spins are disordered. In our test at 300 K, MnF₂, MnO and MnTe, and NiO and Fe₂O₃ with a U, came out at 0.7 to 1.4 times their measured conductivities, but Cr₂O₃ at 3.4 times.", "The conductivity would be 8% higher without four-phonon scattering, and unchanged in the relaxation-time approximation.", "Our own correction for the longest sound waves, which phono3py's mesh samples poorly, gives 14% of the conductivity.", "The grains' walls are taken to scatter every phonon. The conductivity in grains includes 0.51 W/(m K) of tunnelling, which was calculated again with the walls' scattering added to the modes' widths. The values by axis within one grain include tunnelling.", "Tunnelling isn't calculated again for the mean values without four-phonon scattering and with one isotope of each element, but is held at 0.51 W/(m K).", "By the fitted force constants, the lowest optical mode at Γ is 132 cm⁻¹, moving the atoms mostly along c, with 65% of its kinetic energy on In (39% on In1 and 26% on In2), 18% on Co and 12% on Ge; and the lowest mode of the waves that double the cell, at q = (0, 1/2, 1), is 93 cm⁻¹, with 72% of its kinetic energy on In (52% on In1 and 20% on In2), 11% on O and 11% on Co. A mode can be low because its atoms are heavy, so these shares needn't show which atom is held most loosely.", "A separate calculation of its harmonic spectrum, by frozen waves, found no imaginary mode at its own wavevectors."]}, "run_times": {"this_property": ["Drawing of randomly displaced supercells: 3 s on 4 vCPUs (Intel Xeon).", "r²SCAN+U single point, 74 runs (spin-polarised): from 20 s (60 atoms, 12 k-points) to 4.2 min (100 atoms, 18 k-points) on 16 vCPUs, summing to 1.8 h.", "PBEsol+U single point, 4 runs (20 atoms, spin-polarised): from 21 s (24 k-points, light settings) to 43 s (48 k-points) on 4 vCPUs (Intel Xeon), summing to 2.1 min.", "PBEsol+U single point (20 atoms, 168 k-points, spin-polarised): 36 s on 16 vCPUs (Intel Xeon).", "PBEsol+U search for the lowest filling of the orbitals, 2 runs (20 atoms, 12 k-points, spin-polarised, light settings): 15 to 21 s each on 4 vCPUs (Intel Xeon).", "PBEsol+U relaxation (20 atoms, 48 k-points, spin-polarised, 6 steps): 22 s on 16 vCPUs (Intel Xeon).", "PBEsol+U single point with band energies, 2 runs (20 atoms, 168 k-points, spin-polarised): 13 s (bands at 7 k-points) and 74 s (bands at 154 k-points) on 16 vCPUs.", "PBEsol+U DFPT permittivity and Born charges with their ground state (20 atoms, 96 k-points, 384-point k-mesh for the field's response in a reduced basis, spin-polarised): 7.3 min on 32 vCPUs (Intel Xeon).", "phono3py and FourPhonon, phonon Boltzmann transport with three-phonon scattering and randomly sampled four-phonon processes, after a fit of force constants to given forces (10 atoms, 1,089 three-phonon q-points): 5.2 min on 16 vCPUs (AMD EPYC).", "Together these used 35 vCPU-hours."]}}